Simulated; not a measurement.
{"material": "Lu on Ga₂AsP(110)", "family": "semiconductors under one contact", "design": {"semiconductor": "Ga2AsP", "face": "(110)", "contact": "Lu"}, "name": "Lu on Ga₂AsP(110)", "semiconductor": "Ga2AsP", "semiconductor_face": "(110)", "contact": "Lu", "contact_structure": "hcp", "contact_space_group": "P6_3/mmc", "spin": "none, so any magnetic order is left out", "terminating_element": null, "segregated_element": null, "method": "Periodic cells of alternating semiconductor and contact, each with two interfaces and its own orientation of the contact, which takes the strain. The learned potential PET-MAD chose each cell's endings and arrangement. Our DFT code then relaxed all but the semiconductor's middle in r²SCAN (PAW, 480 eV). A barrier joins r²SCAN's Fermi level to the bulk's HSE06 band edges through the electrostatic potential in that middle, with spin–orbit coupling in the valence edge. It and the interface energy are means of the cell's two interfaces. The interface energy is against the bulk semiconductor and the strained contact, whose strain energy is the learned potential's, at the chemical potentials given, which are in the middle of any range that is left free, and against the pure element for any added atoms. That with no reservoir has each cell at the potentials that favour it least, of those that the two crystals allow with the difference between the two mixed elements held as given. A relaxation has settled once its forces are under 0.12 eV/Å and the next step promises under 0.03 eV, or once they are under 0.35 eV/Å and two steps have gained under 0.03 eV.", "check_against_measurements": {"summary": "The calculated electron barriers were compared with 84 published values, for cleanly laid metals and a few silicides on 16 semiconductors, and their difference between two semiconductors under one contact was 0.42 eV off (root mean square), or 0.38 eV without two partly finished cases. Diamond, SiC, GaN and ZnO were then set aside, as their barriers had been 0.6 to 1.2 eV off in separate checks of changing the contact, and on the other eleven it was 0.30 eV off, against 0.58 eV for predicting none, with barriers that were 0.16 eV too low on average, and nearly 0.4 eV on ZnS, ZnTe and CdTe. The difference between two contacts on one III–V crystal was worse than predicting none, and so was that between two nitrides or other such compounds on Si or Ge. On Ge, counting a later comparison, six of the seven contacts that were calculated under 0.35 eV measure 0.49 to 0.60. The ordered alloys, InAs, GaSb, AlSb, AlP, BP, BAs, BeTe, CdSe, the polar faces of CdS, compound contacts on any of these but Si and Ge, hole barriers, interface energies and the effect of changing the face are unchecked.", "properties": {"electron barrier": {"bar": "missed, with an error in a change of 0.42 eV, against a bar of 0.40 and 1.50 for predicting no change, once two partly finished cases are counted", "least_change_taken_as_resolved": "0.45 eV"}}, "failed": {"a barrier's change between two contacts on one III–V crystal": "an error in a change of 0.22 eV, against a bar of 0.40 and 0.17 for predicting no change", "a barrier's change between two nitrides or other such compounds on Si or Ge": "an error in a change of 0.36 eV, against a bar of 0.40 and 0.26 for predicting no change"}}, "known_limit": "Where our DFT code holds a lanthanide's 4f shell in the core, it uses pslibrary's PAW files with an added f projector. That projector was set by agreement with VASP, so a repeat in VASP isn't wholly independent.", "notes": ["arsenic's chemical potential is against its layers as r²SCAN relaxed them, which lie much further apart than in grey arsenic", "the 4f electrons of Lu are held in the core, as for a trivalent atom", "every interface is clean and at 0 K; the search lets the outer 3 to 4 Å of each crystal mix, which for a reactive metal can take up most or all of the contact, as that may be only 11 Å thick", "the search is short and can miss the lowest arrangement, and the barriers have no image lowering or band bending", "the k-mesh is shifted to leave out the zone's centre, so states at a band's very edge aren't sampled; a negative barrier means that the Fermi level lies in the band, and its size is rough", "VASP supplied the band edges' small steps from the k-mesh to the true extrema, and the spin–orbit shift", "the two mixed elements' chemical potentials differ as the energies of formation of GaAs and GaP do, or as nearly as the contact allows", "Ga₂AsP is an ordered crystal, which stands for the alloy with equal parts"], "caution": "Some of these results are doubtful; see the notes after them.", "electron_barrier_eV": 1.13, "hole_barrier_eV": 0.68, "hse06_band_gap_eV": 1.81, "interface_energy_J_per_m2": -4.02, "interface_energy_with_no_reservoir_J_per_m2": -3.62, "values_are": "means over the cells", "cells_without_a_result": 0, "barrier_standard_error_eV": 0.36, "barrier_standard_error_is": "from the difference between a cell's two interfaces", "chemical_potentials_against_the_elements_eV": {"Ga": -0.44, "As": -0.44, "P": -0.59, "Lu": 0.0}, "cells": [{"contact_face": "(10-11)", "contact_strains_percent": [5.1, -5.6], "area_angstrom2": 43.7, "formula": "As14Ga27Lu25P18", "electron_barrier_eV": 1.13, "hole_barrier_eV": 0.68, "interface_energy_J_per_m2": -4.02, "rough_electron_barriers_at_the_semiconductors_upper_and_lower_faces_from_the_field_in_its_middle_eV": [1.49, 0.77], "depth_of_the_deepest_atom_whose_bonding_differs_from_the_bulks_angstrom": 3.9, "k_mesh": [4, 4, 1], "largest_force_eV_per_angstrom": 0.074, "relaxation_settled": true, "thickest_mixed_layer_angstrom": 7.2, "contact_atoms": 25, "contact_atoms_over_3.6_angstrom_from_the_semiconductors": 4, "structure_from_the_learned_potential": {"lattice_angstrom": [[3.93, 5.561, 0.0], [-3.93, 5.561, 0.0], [-0.514, -0.386, 43.613]], "species": ["P", "Lu", "Lu", "Lu", "As", "P", "P", "Lu", "Lu", "Lu", "P", "As", "Ga", "Ga", "Lu", "P", "Ga", "Ga", "P", "Ga", "Ga", "As", "As", "Ga", "P", "Ga", "P", "As", "Ga", "As", "Ga", "Ga", "P", "Ga", "P", "As", "Ga", "As", "Ga", "Ga", "P", "Ga", "P", "As", "Ga", "As", "Ga", "Ga", "P", "Ga", "P", "As", "As", "Ga", "Ga", "Ga", "Ga", "Ga", "P", "Lu", "Lu", "Lu", "Ga", "As", "Ga", "P", "Lu", "Lu", "Lu", "As", "P", "P", "Lu", "Lu", "Lu", "Lu", "Lu", "Lu", "Lu", "Lu", "Lu", "Lu", "Lu", "Lu"], "cartesian_positions_angstrom": [[2.166, 4.693, -18.702], [-0.667, 8.442, -17.155], [-0.205, 4.758, -17.383], [3.141, 6.76, -17.246], [-2.899, 4.894, -16.26], [0.821, 6.651, -15.763], [0.727, 2.867, -15.642], [-1.598, 6.626, -14.327], [1.989, 8.673, -14.406], [1.942, 4.744, -14.181], [-0.486, 8.569, -12.727], [-0.297, 4.819, -12.349], [-3.367, 5.116, -12.369], [1.307, 6.984, -12.204], [0.268, 2.218, -11.549], [2.051, 6.914, -9.852], [-0.081, 5.683, -9.875], [0.143, 10.998, -9.868], [-1.972, 7.049, -9.676], [1.962, 8.284, -7.859], [-1.966, 8.301, -7.754], [-0.002, 4.163, -7.936], [0.004, 9.7, -7.857], [0.014, 0.047, -5.894], [-1.962, 6.942, -5.85], [-0.004, 5.595, -5.917], [1.971, 6.934, -5.91], [0.0, 9.732, -3.931], [-1.965, 8.293, -3.931], [0.0, 4.171, -3.931], [1.965, 8.293, -3.931], [0.0, 0.049, -1.965], [-1.965, 6.951, -1.965], [0.0, 5.61, -1.965], [1.965, 6.951, -1.965], [0.0, 9.732, 0.0], [-1.965, 8.293, 0.0], [0.0, 4.171, 0.0], [1.965, 8.293, 0.0], [0.0, 0.049, 1.965], [-1.965, 6.951, 1.965], [0.0, 5.61, 1.965], [1.965, 6.951, 1.965], [0.0, 9.732, 3.931], [-1.965, 8.293, 3.931], [0.0, 4.171, 3.931], [1.965, 8.293, 3.931], [-0.008, 0.05, 5.935], [-1.951, 6.92, 5.809], [0.007, 5.559, 5.947], [1.937, 6.956, 5.904], [0.048, 4.155, 7.984], [-0.008, 9.85, 8.032], [1.991, 8.29, 7.886], [-1.884, 8.216, 7.763], [-1.48, 6.366, 9.366], [2.606, 6.34, 9.556], [0.54, 7.488, 10.249], [-3.392, 7.388, 10.745], [0.457, 4.525, 10.767], [-3.304, 4.666, 10.951], [-1.33, 7.299, 12.508], [1.453, 6.644, 12.53], [-1.342, 10.01, 12.835], [-0.423, 2.458, 12.897], [-1.472, 4.647, 13.0], [-3.615, 5.933, 14.597], [0.661, 4.452, 14.816], [1.243, 8.186, 14.876], [-1.486, 7.732, 15.57], [-2.176, 4.627, 16.523], [2.25, 6.255, 16.469], [-0.892, 9.489, 17.641], [-3.046, 6.849, 17.816], [0.039, 5.815, 18.059], [-1.783, 2.88, 18.417], [2.637, 5.916, 20.604], [0.643, 3.293, 20.435], [-0.073, 8.114, 20.762], [-2.04, 5.357, 20.824], [-1.469, 2.615, 23.008], [0.299, 5.627, 23.115], [-3.83, 4.8, 23.707], [-2.231, 7.751, 23.283]]}, "structure_relaxed_in_r2scan": {"lattice_angstrom": [[3.93, 5.561, 0.0], [-3.93, 5.561, 0.0], [-1.483, -0.811, 43.568]], "species": ["P", "Lu", "Lu", "Lu", "As", "P", "P", "Lu", "Lu", "Lu", "P", "As", "Ga", "Ga", "Lu", "P", "Ga", "Ga", "P", "Ga", "Ga", "As", "As", "Ga", "P", "Ga", "P", "As", "Ga", "As", "Ga", "Ga", "P", "Ga", "P", "As", "Ga", "As", "Ga", "Ga", "P", "Ga", "P", "As", "Ga", "As", "Ga", "Ga", "P", "Ga", "P", "As", "As", "Ga", "Ga", "Ga", "Ga", "Ga", "P", "Lu", "Lu", "Lu", "Ga", "As", "Ga", "P", "Lu", "Lu", "Lu", "As", "P", "P", "Lu", "Lu", "Lu", "Lu", "Lu", "Lu", "Lu", "Lu", "Lu", "Lu", "Lu", "Lu"], "cartesian_positions_angstrom": [[2.163, 4.62, -18.818], [-0.786, 8.46, -17.037], [-0.111, 4.824, -17.343], [3.105, 6.748, -17.213], [-2.868, 4.888, -16.371], [0.817, 6.705, -15.697], [0.663, 2.866, -15.62], [-1.639, 6.603, -14.295], [2.016, 8.748, -14.399], [1.848, 4.756, -14.117], [-0.652, 8.53, -12.702], [-0.276, 4.821, -12.341], [-3.478, 5.041, -12.383], [1.274, 7.114, -12.198], [0.34, 2.226, -11.588], [2.008, 6.912, -9.861], [-0.104, 5.64, -9.881], [0.075, 10.993, -9.88], [-2.01, 6.988, -9.645], [1.931, 8.264, -7.874], [-1.993, 8.281, -7.748], [-0.028, 4.148, -7.917], [-0.028, 9.69, -7.855], [-0.001, 0.037, -5.902], [-1.976, 6.937, -5.842], [-0.014, 5.594, -5.918], [1.96, 6.937, -5.911], [0.0, 9.732, -3.931], [-1.965, 8.293, -3.931], [0.0, 4.171, -3.931], [1.965, 8.293, -3.931], [0.0, 0.049, -1.965], [-1.965, 6.951, -1.965], [0.0, 5.61, -1.965], [1.965, 6.951, -1.965], [0.0, 9.732, 0.0], [-1.965, 8.293, 0.0], [0.0, 4.171, 0.0], [1.965, 8.293, 0.0], [0.0, 0.049, 1.965], [-1.965, 6.951, 1.965], [0.0, 5.61, 1.965], [1.965, 6.951, 1.965], [0.0, 9.732, 3.931], [-1.965, 8.293, 3.931], [0.0, 4.171, 3.931], [1.965, 8.293, 3.931], [0.025, 0.069, 5.912], [-1.929, 6.94, 5.816], [0.021, 5.567, 5.94], [1.96, 6.95, 5.892], [0.059, 4.179, 7.993], [0.008, 9.852, 7.984], [2.008, 8.328, 7.858], [-1.87, 8.217, 7.811], [-1.42, 6.308, 9.399], [2.649, 6.33, 9.606], [0.594, 7.541, 10.165], [-3.35, 7.431, 10.779], [0.488, 4.552, 10.797], [-3.266, 4.702, 10.965], [-1.244, 7.329, 12.486], [1.549, 6.67, 12.508], [-1.292, 10.025, 12.846], [-0.37, 2.503, 12.913], [-1.435, 4.679, 13.018], [-3.496, 5.931, 14.55], [0.735, 4.472, 14.8], [1.391, 8.233, 14.877], [-1.299, 7.712, 15.553], [-2.21, 4.66, 16.57], [2.328, 6.257, 16.41], [-0.84, 9.5, 17.686], [-3.06, 6.944, 17.701], [0.123, 5.907, 18.003], [-1.706, 2.964, 18.479], [2.74, 6.099, 20.763], [0.745, 3.37, 20.526], [-0.066, 8.262, 20.768], [-1.962, 5.533, 20.56], [-1.556, 3.206, 22.936], [0.349, 5.979, 23.136], [-4.554, 3.901, 23.995], [-2.845, 6.828, 23.336]]}}], "notes_on_the_results": {"notes": ["in cell 1 the two interfaces together are rich in the semiconductor's anions, as the search could choose among a face's endings and add atoms; a real contact with fewer to draw on could have another barrier", "in its cell the two crystals have mixed, so the interface isn't abrupt: the barrier there is that of the mixed layer found, and not of the contact's own crystal and face, and the interface energy includes the heat of that reaction, as far as this thin cell and short search let it go", "the search could add or remove atoms at the chemical potentials given, as if from a reservoir, and the interface energy includes what that gained; had the two crystals been their only source, with pure elements left over or the alloy's proportions shifted, the same cells would give −3.62 J/m², or less if those elements reacted in turn"]}, "run_times": ["structure search with the learned potential PET-MAD, 3 runs (84 to 208 atoms): 428 to 1,282 s each on 16 vCPUs (AMD EPYC).", "r²SCAN relaxation in our DFT code (84 atoms): 311 s on 16 vCPUs (AMD EPYC).", "r²SCAN single point in our DFT code (84 atoms): 811 s on 16 vCPUs (Intel Xeon)."]}